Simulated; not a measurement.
{"formula": "AgGa4Al3", "space_group": "C2/m", "property": "Bader charges", "method": {"name": "r²SCAN, with Bader's analysis of the density", "program": "our DFT code", "known_error": "In our tests on over 100 crystals, our DFT code's and VASP's mean charges of an element differed by 0.01 e in the median, and by about 0.3 e at most, in perchlorates, where our DFT code's match a calculation with all the electrons."}, "notes": ["Sites are numbered by element in the order of the structure's list, and are given only where an element's atoms differ by 0.05 e or more.", "A Bader charge is not an oxidation state: in a salt it's usually smaller, and in an alloy it also counts how the atoms share the space.", "Our own script averages the atoms' charges, and gives any maximum of the density on a bond between two like atoms of a non-metal or metalloid to those atoms.", "Electrons between the atoms, as in an electride, count as an atom's unless the density has a maximum there."], "caution": "The crystal's structure or ground state is in some doubt; see the notes after the results.", "structure": {"cell": {"a": 20.428, "b": 2.906, "c": 4.754, "beta": 103.28}, "sites": [["Ag", "2a", 0, 0, 0], ["Ga", "4i", 0.1216, 0, 0.7837], ["Ga", "4i", 0.2526, 0, 0.7544], ["Al", "2d", 0, 0.5, 0.5], ["Al", "4i", 0.381, 0, 0.714]], "relaxed_in": "r²SCAN", "starting_structure": "a calculated one from the Alexandria database"}, "values": {"mean_charges_e": {"Ag": -0.82, "Ga": -0.31, "Al": 0.68}, "charges_of_unlike_sites_e": {"Ga1": -0.47, "Ga2": -0.14}, "mean_basin_volumes_Å3": {"Ag": 20.5, "Ga": 18.9, "Al": 13.7}}, "ground_state": {"method": "r²SCAN", "program": "our DFT code", "energy_above_hull_meV_per_atom": 106, "magnetic_order": "none"}, "notes_on_the_results": {"notes": ["The remaining notes are on the crystal's structure and ground state.", "The crystal's relaxation moved far from the starting structure."]}, "run_times": {"this_property": ["Our DFT code, r²SCAN single point with Bader charges (8 atoms, 648 k-points): 13 s on 16 vCPUs (AMD EPYC)."]}}